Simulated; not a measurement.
{"formula": "Ti8Nb2Rh", "space_group": "C2/m", "property": "orbital make-up of the electronic states", "method": {"name": "r²SCAN, with Löwdin's projections of the states", "program": "our DFT code", "known_error": "In our tests on 61 crystals, our DFT code and VASP agreed within 0.05 eV on a centre and 1 point on a share nine times in ten, but another choice of orbitals often changes a share by 10 to 60% of itself, and typically moves a centre by 0.1 eV, or by 0.3 for an early metal's d and 0.7 for a metal's p."}, "notes": ["Our DFT code projects the states on free atoms' orbitals, made orthogonal by Löwdin's method, and our own script averages over energy, so counts and shares are approximate.", "A shell's centre is the mean energy of the middle 80% of its filled states, over all its element's atoms, and its marks are the means around their 10% and 90% points. Its count includes its share of the bonds, so a formally empty shell has one too.", "Energies are from the Fermi level, and states are counted down to −12 eV, or −17 for Ti 3d and Nb 4d. A shell may have gaps between its marks, so its centre is a mean and needn't be a level. Weight in a distant band can pull a mark far out, and the centre too.", "Densities of states are of both spins, and are converged to about 5%, except beside narrow peaks and in dips. Those at the Fermi level are averaged over about 0.1 eV, so beside a steep edge they take in its tail.", "The rest of the states lies in shells that aren't named, such as most elements' outer s, or in no orbital, as between the atoms. Most metals' empty p shells aren't projected on, so their neighbours' counts and shares take in part of that weight."], "caution": "The crystal's structure or ground state is in some doubt; see the notes after the results.", "structure": {"cell": {"a": 15.319, "b": 4.511, "c": 5.369, "beta": 90.49}, "sites": [["Ti", "4i", 0.0819, 0, 0.5854], ["Ti", "4i", 0.1692, 0, 0.0979], ["Ti", "4i", 0.3551, 0, 0.1987], ["Ti", "4i", 0.4554, 0, 0.7245], ["Nb", "4i", 0.2684, 0, 0.6488], ["Rh", "2a", 0, 0, 0]], "relaxed_in": "r²SCAN", "starting_structure": "a calculated one from the Alexandria database"}, "values": {"filled_shells": {"Ti 3d": {"electrons_per_atom": 2.9, "centre_eV": -1.35, "lower_mark_eV": -3.2, "upper_mark_eV": -0.3}, "Nb 4d": {"electrons_per_atom": 4.5, "centre_eV": -1.66, "lower_mark_eV": -2.9, "upper_mark_eV": -0.5}, "Rh 4d": {"electrons_per_atom": 8.3, "centre_eV": -3.45, "lower_mark_eV": -4.0, "upper_mark_eV": -2.2}}, "states_at_the_fermi_level_per_eV_per_atom": 1.01, "mean_states_per_eV_per_atom_in_ranges_from_the_fermi_level": {"−1.5 to 0 eV": 1.25, "−0.3 to 0 eV": 1.13, "0 to 0.3 eV": 1.2, "0 to 1.5 eV": 1.21}, "shares_at_the_fermi_level_percent": {"Ti 3d": 71, "Nb 4d": 12, "Rh 4d": 2, "the rest": 15}, "states_at_the_fermi_level_per_eV_per_atom_of_its_element": {"Ti 3d": 0.99, "Nb 4d": 0.69, "Rh 4d": 0.19}}, "ground_state": {"method": "r²SCAN", "program": "our DFT code", "energy_above_hull_meV_per_atom": 39, "magnetic_order": "antiferromagnetic", "kind_of_order_is_decided_in_this_method": false}, "notes_on_the_results": {"notes": ["Within 1.5 eV of the Fermi level the density of states, per eV and atom and averaged over about 0.1 eV, is highest (1.49) at +0.40 eV. Within 1.5 eV of the Fermi level it is lowest (0.87) at −1.45 eV.", "The remaining notes are on the crystal's structure and ground state.", "The magnetic order is undecided, since the lowest states are too close to rank with confidence. DFT often gives a metal weak moments that the real one lacks, so this one's may not be real."]}, "run_times": {"this_property": ["Our DFT code, r²SCAN single point with density of states (11 atoms, 448 k-points, 2,700-point k-mesh for the density of states, spin-polarised): 5.7 min on 16 vCPUs (AMD EPYC)."]}}